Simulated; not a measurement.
{"formula": "NiS", "space_group": "P6_3/mmc", "property": "the elastic constants, and the bulk, shear and Young's moduli, in a hybrid", "method": {"name": "small strains in a hybrid, starting from the crystal as relaxed in PBE0", "program": "dft", "run_in": "PBE0", "as_run": ["The DFT code strained the relaxed crystal in PBE0. Its stresses aren't corrected for its coarse k-mesh, since r²SCAN may not hold this insulator's state."], "in_general": "The crystal is strained slightly along each independent direction, in the hybrid that relaxed it and its own magnetic order. Each cell's atoms are relaxed on a coarse k-mesh, and r²SCAN's change of stress on a fine one corrects for that, except in a magnetic or correlated insulator, or where a strain nearly closes r²SCAN's gap. The moduli are Hill's means at 0 K. The DFT code relaxes the crystal and each strained cell's atoms, and gives the stresses. Our own scripts combine them and fit the constants."}, "notes": ["The DFT code strained the relaxed crystal in PBE0. Its stresses aren't corrected for its coarse k-mesh, since r²SCAN may not hold this insulator's state."], "values": {"bulk_modulus_in_GPa": 109, "shear_modulus_in_GPa": 53, "Young's_modulus_in_GPa": 137}, "structure": {"cell": {"a": 3.484, "c": 5.533}, "sites": [["Ni", "2a", 0, 0, 0], ["S", "2c", "1/3", "2/3", 0.25]], "relaxed_in": "PBE0", "starting_structure": "a measured one from the Crystallography Open Database"}, "notes_on_the_results": {"notes": ["Elastic constants in GPa (atoms relaxed under strains of about 1%, x along a and y in the plane of a and b): C₁₁ = 189, C₁₂ = 76.6, C₁₃ = 66.6, C₃₃ = 186, C₄₄ = 46.3.", "A polycrystal, by Hill's mean: bulk modulus 109 GPa, shear modulus 53.0 GPa, Young's modulus 137 GPa, Poisson's ratio 0.29."]}, "run_times": {"this_calculation": ["PBE0 relaxation in a fixed cell for the elastic constants, 5 runs (4 atoms, 196 k-points, spin-polarised): from 8 s (1 step) to 28 s (3 steps) on 16 vCPUs, summing to 76 s."]}}